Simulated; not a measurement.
{"formula": "Mn6CoRu", "space_group": "Cmmm", "property": "plasma frequency and Fermi velocity", "method": {"name": "r²SCAN", "program": "The DFT code and BoltzTraP2 26.3.1", "known_error": "In our tests on 28 metals, its plasma frequencies missed the measured ones by 13% in the median and were mostly too high, most of all in the magnets Fe and FeSn, at 1.7 and 2.6 times the measured."}, "notes": ["BoltzTraP2 interpolated the bands from 6013 irreducible k-points. The sums over the Fermi surface are at 300 K, without spin–orbit coupling. The plasma frequency is Drude's, unscreened. All electrons are taken to have one mean free path λ, which isn't calculated. Correlations that make electrons heavier are left out.", "These are the figures of the magnetic order that is given, and can change much with that order.", "The remaining notes are on the crystal's structure and ground state.", "r²SCAN puts the magnetic metals Cr, Fe and Co too low in energy beside many of their compounds, so one that has been made can seem unstable, most of all where that element is among its competing phases.", "r²SCAN can give a metal moments that are too large, or that the real one lacks, and can choose the wrong order.", "r²SCAN's large moments on Mn made several metals' volumes over 5% too large in our tests."], "structure": {"cell": {"a": 6.682, "b": 8.035, "c": 4.012}, "sites": [["Mn", "4e", 0.25, 0.25, 0], ["Mn", "4h", 0.2329, 0, 0.5], ["Mn", "4j", 0, 0.2603, 0.5], ["Co", "2a", 0, 0, 0], ["Ru", "2b", 0.5, 0, 0]], "relaxed_in": "r²SCAN", "starting_structure": "a calculated one from the Alexandria database"}, "values": {"plasma_frequency_eV": 2.99, "rms_fermi_velocity_1e5_m_per_s": 3.63, "resistivity_times_mean_free_path_1e-16_ohm_m2": 21.7, "lowest_plasma_frequency_eV": 2.76, "highest_plasma_frequency_eV": 3.18, "resistivity_times_mean_free_path_along_best_axis_1e-16_ohm_m2": 19.4, "resistivity_times_mean_free_path_along_worst_axis_1e-16_ohm_m2": 24.8, "spin_polarisation_of_current_percent": 20}, "ground_state": {"method": "r²SCAN", "program": "dft", "energy_above_hull_meV_per_atom": 23, "magnetic_order": "ferrimagnetic"}, "notes_on_the_results": {"notes": ["The plasma frequency is 3.18 eV along a, 3.00 along c and 2.76 along b, with a root mean square of 2.99.", "The resistivity times λ is 19.4 × 10⁻¹⁶ Ω m² along a, 21.6 along c and 24.8 along b, with a harmonic mean of 21.7.", "The mean plasma frequency is 2.31 eV for the majority spin and 1.89 eV for the minority spin, which add in squares. In these sums the two spins have 0.17 and 0.18 states per eV and atom, with root-mean-square velocities of 4.02 and 3.21 × 10⁵ m/s. With one relaxation time, the current's spin polarisation is 20%, in favour of the majority spin."]}, "run_times": {"this_property": ["r²SCAN single point with band energies, 23 runs (8 atoms, 768 k-points, spin-polarised): from 19 s (bands at 128 k-points) to 28 s (bands at 547 k-points) on 16 vCPUs (AMD EPYC), summing to 9.1 min.", "BoltzTraP2, band interpolation and Boltzmann transport, 4 runs (8 atoms, 13 bands): from 5 s (128 irreducible k-points) to 31 s (2,178 irreducible k-points) on 4 vCPUs (AMD EPYC), summing to 51 s.", "BoltzTraP2, band interpolation and Boltzmann transport (8 atoms, 13 bands, 6,013 irreducible k-points): 2.2 min on 32 vCPUs (AMD EPYC).", "Together these used 3.7 vCPU-hours."]}}